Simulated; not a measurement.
{"formula": "LaPd8Al4", "space_group": "I4/mmm", "property": "electric field gradients and quadrupole couplings", "method": {"name": "r²SCAN", "program": "our DFT code", "known_error": "In our tests on 74 crystals, 83 quadrupole couplings of various elements lay typically 10% from the measured ones, and within 25% four times in five, though small ones can be far off."}, "notes": ["The gradients are for atoms at rest. Vzz is the tensor's principal value of largest size. A coupling is the size of eQVzz/h, for the isotope's tabulated quadrupole moment Q (Stone, IAEA, INDC(NDS)-0833, 2021). A site's number counts its element's sites in the structure's order."], "caution": "Some of these results are doubtful; see the notes after them.", "values": {"sites": {"La": {"Vzz_1e21_V_per_m2": -1.75, "asymmetry": 0.0, "isotope": "139La", "quadrupole_coupling_size_MHz": 8.72, "highest_NQR_line_MHz": 1.87}, "Pd1": {"Vzz_1e21_V_per_m2": 5.87, "asymmetry": 0.01, "isotope": "105Pd", "quadrupole_coupling_size_MHz": 93.7, "highest_NQR_line_MHz": 28.1}, "Pd2": {"Vzz_1e21_V_per_m2": -1.57, "asymmetry": 0.04, "isotope": "105Pd", "quadrupole_coupling_size_MHz": 25.0, "highest_NQR_line_MHz": 7.49}, "Al": {"Vzz_1e21_V_per_m2": 1.81, "asymmetry": 0.02, "Vzz_axis": "at 81° to its shortest bond (to Pd)", "isotope": "27Al", "quadrupole_coupling_size_MHz": 6.42, "highest_NQR_line_MHz": 1.93}}}, "structure": {"cell": {"a": 8.805, "c": 5.385}, "sites": [["La", "2a", 0, 0, 0], ["Pd", "8i", 0.3383, 0, 0], ["Pd", "8j", 0.2736, 0.5, 0], ["Al", "8f", 0.25, 0.25, 0.25]], "relaxed_in": "r²SCAN", "starting_structure": "a calculated one from the Alexandria database"}, "ground_state": {"method": "r²SCAN", "program": "our DFT code", "energy_above_hull_meV_per_atom": 62, "magnetic_order": "none"}, "notes_on_the_results": {"notes": ["Among the atoms of Al, Vzz lies along 4 different directions.", "By Löwdin's projections, Al's p orbital along the axis of Vzz holds 0.68 electrons, and the two across it 0.80 each on average. These counts move charge from anions to cations, so they compare only between sites with like neighbours, and to about 0.03 electron. In our tests an imbalance of under 0.2 electron followed the gradient poorly.", "The gradient at Pd1 and Pd2 is what is left of large parts that cancel. In our repeats of gradients over 0.3 × 10²¹ V/m² that passed our other checks, our DFT code's and VASP's sizes differed by over a quarter at 3 of 36 sites of Pd and 12 of 55 of Pt.", "At La, Pd1 and Pd2, a coarser mesh of k-points may change the gradient by up to a quarter, or by 0.04 × 10²¹ V/m² where it is small."]}, "run_times": {"this_property": ["Our DFT code, r²SCAN single point with electric field gradients (13 atoms, 1,215 k-points): 8 s on 16 vCPUs (AMD EPYC).", "Our DFT code, r²SCAN single point with electric field gradients (13 atoms, 500 k-points): 20 s on 4 vCPUs (Intel Xeon).", "Our DFT code, r²SCAN single point (13 atoms, 500 k-points): 34 s on 4 vCPUs (Intel Xeon).", "Together these used 5.7 vCPU-minutes."]}}